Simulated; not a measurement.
{"formula": "KMnF3", "space_group": "Pm-3m", "property": "relaxed structure and ground state", "method": {"name": "B3LYP", "program": "dft", "in_general": "The crystal is relaxed with density functional theory in a plane-wave PAW code, using B3LYP, a hybrid functional that was fitted to molecules, with a fifth of exact exchange, with spin. DFT starts from a learned potential's guess (PET-MAD or PET-OMat) where that lies near the starting structure, and from the starting structure too where the guess goes far. A few collinear magnetic orders are tried wherever a moment survives, and the relaxation keeps the starting symmetry unless such an order lowers it. All this is at 0 K, for perfectly ordered crystals, without zero-point energy, spin–orbit coupling, a Hubbard U or long-range dispersion forces. Here r²SCAN relaxes each crystal first and searches its magnetic orders. B3LYP then relaxes it again on a coarser k-mesh, and its energy is corrected to the usual mesh by the change that r²SCAN shows between the two. In HSE06, where we tested it, that leaves an error of about 2 meV per atom in an insulator, and up to 20 in a metal. Where both functionals give a crystal no moments and a gap of over 0.15 eV, and r²SCAN shows that the coarser mesh displaces its structure, that is corrected in the same way."}, "structure": {"cell": {"a": 4.233}, "sites": [["K", "1a", 0, 0, 0], ["Mn", "1b", 0.5, 0.5, 0.5], ["F", "3c", 0, 0.5, 0.5]], "relaxed_in": "B3LYP", "starting_structure": "a measured one from the Crystallography Open Database", "before_relaxation": {"space_group": "Pm-3m", "cell": {"a": 4.189}, "sites": [["K", "1a", 0, 0, 0], ["Mn", "1b", 0.5, 0.5, 0.5], ["F", "3c", 0, 0.5, 0.5]]}}, "values": {"volume_Å3_per_atom": 15.17, "density_g_per_cm3": 3.31, "formation_energy_eV_per_atom": -3.072, "band_gap_eV": 5.17, "least_direct_gap_eV": 5.27, "magnetic_order": "antiferromagnetic", "net_spin_moment_μB_per_formula_unit": 0.0, "largest_atomic_spin_moment_μB": 4.24}, "measured": ["Measured at 298 K: a = 4.189 Å (Ivanov et al., Acta Crystallographica B, 2004; COD 2102562). The relaxed volume is 3.2% larger."], "notes_on_the_results": {"notes": ["Relaxed KMnF₃: space group Pm-3m, 5 atoms in the primitive cell, 15.17 Å³ per atom, 3.31 g/cm³", "Neighbours: K has 12 F at 2.99 Å [KF₁₂ cuboctahedron]. Mn has 6 F at 2.12 Å [MnF₆ octahedron]. F has 2 Mn at 2.12 Å (180° apart) and 4 K at 2.99 Å. The shortest K–Mn distance is 3.67 Å.", "Formation energy: −3.072 eV per atom, from bcc K (space group Im-3m), antiferromagnetic δ-Mn (space group Im-3m, not its usual form) and F₂ molecules.", "Magnetism: antiferromagnetic, with no net moment. Spins are opposed in all of the Mn–Mn pairs at 4.23 Å and in none at 5.99 Å. The spins form alternating (111) layers, 2.4 Å apart. The pairs that F bridges at over 140° are Mn–F–Mn at 4.23 Å (180°), all opposed. The moments within atomic spheres, whose radii are about 0.4 of each atom's shortest bond and so grow with it, are Mn ±4.24 μB. r²SCAN searched the magnetic orders from four collinear starts, and its best with opposed spins was then relaxed in B3LYP, as were parallel spins. In B3LYP it lies 45 meV per Mn below them. In r²SCAN itself, the best order with opposed spins lies 52 meV per Mn below parallel spins.", "r²SCAN had relaxed the crystal to 14.67 Å³ per atom.", "Band gap (B3LYP): 5.17 eV, indirect. The least direct gap is 5.27 eV. That is in the zone of the magnetic cell, which is twice as large as the crystal's primitive cell and folds its bands. On this structure r²SCAN's gap is 3.36 eV, and its least direct gap is 3.47 eV."]}, "run_times": {"this_calculation": ["r²SCAN single point, 13 runs (spin-polarised): from 4 s (5 atoms, 128 k-points) to 20 s (10 atoms, 64 k-points, light settings) on 4 vCPUs, summing to 1.9 min.", "r²SCAN relaxation (5 atoms, 128 k-points, spin-polarised, 5 steps): 6 s on 4 vCPUs (AMD EPYC).", "B3LYP single point, 3 runs (spin-polarised): from 8 s (10 atoms, 3×3×3 k-mesh) to 14 s (5 atoms, 54 k-points) on 16 vCPUs, summing to 31 s.", "PBEsol+U single point, 2 runs (spin-polarised): 4 s (10 atoms, 16 k-points) and 4 s (5 atoms, 32 k-points) on 4 vCPUs (AMD EPYC).", "B3LYP single point, 2 runs (spin-polarised): 13 s (5 atoms, 54 k-points) and 23 s (10 atoms, 3×3×3 k-mesh) on 16 vCPUs.", "B3LYP relaxation, 2 runs (spin-polarised, 4 steps): 11 s (5 atoms, 54 k-points) and 15 s (10 atoms, 3×3×3 k-mesh) on 16 vCPUs (AMD EPYC).", "r²SCAN single point with band energies, 2 runs (10 atoms, 7×7×7 k-mesh, spin-polarised): 6 s (bands at 12 k-points) and 14 s (bands at 33 k-points) on 4 vCPUs.", "Together these used 35 vCPU-minutes."]}}